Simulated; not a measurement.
{"formula": "LaPt3Ga5", "space_group": "Pnma", "property": "relaxed structure and formation energy", "method": {"name": "r²SCAN", "program": "our DFT code", "known_error": "On alloys and other crystals with few anions or none in our tests, it missed measured formation enthalpies by 0.05 eV per atom and volumes by 1.5% on average. Its competing phases and elements may have used any of our builds. Put on one zero, their energies agreed within 0.13 meV per atom in nine of ten, but about one magnetic run in fifty ended in another state."}, "notes": ["A learned potential took the relaxation's first steps, and DFT finished it. No distortion of lower symmetry was looked for, except any that an order of spins or orbitals brings, so the crystal may be unstable against one.", "The values with spin–orbit coupling rest on a further run, with no atom moved. All the others leave it out. In our tests on six compounds, our DFT code and VASP differed by 0.01 eV per atom on average in the coupling's effect on the formation energy.", "The hull is built from a list of measured and predicted phases of these elements, in the same method. Most of those were relaxed by a learned potential and then loosely by DFT, which in a few left the potential's cell as it was.", "In our tests the cohesive energies of 22 transition metals missed by 0.4 eV per atom on average, and a compound carries its elements' errors in proportion.", "The states at the Fermi level are averaged over about 0.1 eV.", "A label such as Pt1 counts that element's sites, in the structure's order.", "The formation energy is relative to double hcp La, fcc Pt and α-Ga.", "Our list of phases has no other structure of this formula, so none was compared."], "values": {"formation_energy_eV_per_atom": -0.878, "energy_above_hull_meV_per_atom": 0, "cohesive_energy_eV_per_atom": 4.79, "band_gap_eV": 0.0, "states_at_fermi_level_per_eV_per_atom": 0.34, "unenhanced_sommerfeld_coefficient_mJ_per_K2_per_mol_of_atoms": 0.8, "density_g_per_cm3": 11.13, "volume_Å3_per_atom": 17.78, "magnetic_order": "none", "formation_energy_with_spin_orbit_eV_per_atom": -0.864, "band_gap_with_spin_orbit_eV": 0.0, "states_at_fermi_level_with_spin_orbit_per_eV_per_atom": 0.34, "dimensions_of_bonding": 3, "is_polar": false, "nearest_neighbours_Å": {"Pt–Ga": 2.5, "La–Ga": 3.26}, "neighbours": {"La": "11 Ga at 3.26 to 3.66 Å and 6 Pt (2 at 3.27 and 4 at 3.30 Å)", "Pt1": "7 Ga at 2.52 to 2.65 Å and 2 La at 3.30 Å", "Pt2 and Pt3": "7 Ga at 2.50 to 2.73 Å, 1 Pt at 3.01 Å and 2 La at 3.27 to 3.30 Å", "Ga1": "4 Pt (1 at 2.50, 2 at 2.53 and 1 at 2.56 Å), 5 Ga (2 at 2.78, 2 at 2.80 and 1 at 2.84 Å) and 1 La at 3.26 Å", "Ga2": "5 Pt (1 at 2.52, 2 at 2.64 and 2 at 2.73 Å), 6 Ga at 2.84 to 3.28 Å and 1 La at 3.48 Å", "Ga3": "4 Pt (1 at 2.55, 1 at 2.56 and 2 at 2.59 Å), 5 Ga (1 at 2.91, 2 at 2.94 and 2 at 3.28 Å) and 3 La (2 at 3.34 and 1 at 3.48 Å)", "Ga4": "4 Pt (1 at 2.58, 2 at 2.65 and 1 at 2.67 Å), 5 Ga (1 at 2.91, 2 at 2.94 and 2 at 2.99 Å) and 3 La (2 at 3.28 and 1 at 3.61 Å)", "Ga5": "4 Pt (1 at 2.55, 1 at 2.69 and 2 at 2.73 Å), 5 Ga (2 at 2.80, 2 at 2.85 and 1 at 3.10 Å) and 3 La (2 at 3.45 and 1 at 3.66 Å) [1 more Ga at 3.62 Å]"}, "lowest_mixture_of_other_formulas": [{"formula": "La2Pt9Ga16", "space_group": "Immm", "share_of_atoms": 0.706, "formation_energy_eV_per_atom": -0.785, "structure_is_by_analogy": true}, {"formula": "La2Pt3Ga5", "space_group": "Ibam", "share_of_atoms": 0.196, "formation_energy_eV_per_atom": -1.019, "structure_is_from": "Alexandria"}, {"formula": "LaPt2Ga2", "space_group": "P4/nmm", "share_of_atoms": 0.098, "formation_energy_eV_per_atom": -1.074, "structure_is_by_analogy": true}], "energy_above_that_mixture_meV_per_atom": -19}, "structure": {"cell": {"a": 20.952, "b": 4.151, "c": 7.359}, "sites": [["La", "4c", 0.1417, 0.25, 0.1179], ["Pt", "4c", 0.2356, 0.25, 0.6156], ["Pt", "4c", 0.4151, 0.25, 0.9265], ["Pt", "4c", 0.4264, 0.25, 0.3349], ["Ga", "4c", 0.0176, 0.25, 0.3851], ["Ga", "4c", 0.116, 0.25, 0.6501], ["Ga", "4c", 0.293, 0.25, 0.9216], ["Ga", "4c", 0.2993, 0.25, 0.3161], ["Ga", "4c", 0.49, 0.25, 0.6298]], "relaxed_in": "r²SCAN", "before_relaxation": {"source": "a guess, made by putting other elements into another crystal's structure, and relaxing or resizing it with learned potentials", "space_group": "Pnma", "cell": {"a": 20.936, "b": 4.157, "c": 7.348}, "sites": [["La", "4c", 0.1425, 0.25, 0.1213], ["Pt", "4c", 0.2352, 0.25, 0.6167], ["Pt", "4c", 0.4144, 0.25, 0.9305], ["Pt", "4c", 0.4263, 0.25, 0.3382], ["Ga", "4c", 0.0182, 0.25, 0.3826], ["Ga", "4c", 0.1147, 0.25, 0.6516], ["Ga", "4c", 0.292, 0.25, 0.9236], ["Ga", "4c", 0.2997, 0.25, 0.3177], ["Ga", "4c", 0.4896, 0.25, 0.6324]]}}, "notes_on_the_results": {"notes": ["The relaxed crystal is itself among the listed phases, one built by analogy with a form of CePt₃Al₅.", "No lower state came from starting with parallel spins."]}, "run_times": {"relaxation_and_ground_state": ["The learned potential PET-MAD, first guess at the structure, which DFT may not use (36 atoms): 13 s on 4 vCPUs (AMD EPYC).", "Our DFT code, r²SCAN single point, 5 runs (36 atoms): from 12 s (18 k-points, spin-polarised) to 49 s (56 k-points, spin-polarised, light settings) on 16 vCPUs, summing to 1.9 min.", "Our DFT code, r²SCAN relaxation, 2 runs (36 atoms, 5 steps): 25 s (64 k-points) and 38 s (144 k-points) on 16 vCPUs (AMD EPYC).", "Our DFT code, r²SCAN single point with band energies (36 atoms, 80 k-points, bands at 94 k-points): 37 s on 16 vCPUs (AMD EPYC).", "Our DFT code, r²SCAN single point with density of states (36 atoms, 30 k-points, 240-point k-mesh for the density of states): 22 s on 16 vCPUs (AMD EPYC).", "Our DFT code, r²SCAN+SOC single point with density of states (36 atoms, 30 k-points, 240-point k-mesh for the density of states): 76 s on 16 vCPUs (AMD EPYC).", "Together these used 85 vCPU-minutes."]}}